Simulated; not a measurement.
{"formula": "Sc5AgGa2", "space_group": "I4/mcm", "property": "plasma frequency and Fermi velocity", "method": {"name": "r²SCAN", "program": "The DFT code and BoltzTraP2 26.3.1", "known_error": "In our tests on 28 metals, its plasma frequencies missed the measured ones by 13% in the median and were mostly too high, most of all in the magnets Fe and FeSn, at 1.7 and 2.6 times the measured."}, "notes": ["BoltzTraP2 interpolated the bands from 1195 irreducible k-points. The sums over the Fermi surface are at 300 K, without spin–orbit coupling. The plasma frequency is Drude's, unscreened. All electrons are taken to have one mean free path λ, which isn't calculated. Correlations that make electrons heavier are left out."], "values": {"plasma_frequency_eV": 1.61, "rms_fermi_velocity_1e5_m_per_s": 1.52, "resistivity_times_mean_free_path_1e-16_ohm_m2": 32.2, "lowest_plasma_frequency_eV": 1.43, "highest_plasma_frequency_eV": 1.7, "resistivity_times_mean_free_path_along_best_axis_1e-16_ohm_m2": 30.6, "resistivity_times_mean_free_path_along_worst_axis_1e-16_ohm_m2": 36.2}, "structure": {"cell": {"a": 7.095, "c": 13.488}, "sites": [["Sc", "4c", 0, 0, 0], ["Sc", "16l", 0.1682, 0.6682, 0.1457], ["Ag", "4a", 0, 0, 0.25], ["Ga", "8h", 0.3733, 0.8733, 0]], "relaxed_in": "r²SCAN", "starting_structure": "a calculated one from the Alexandria database"}, "ground_state": {"method": "r²SCAN", "program": "dft", "energy_above_hull_meV_per_atom": 39, "magnetic_order": "none"}, "notes_on_the_results": {"notes": ["The plasma frequency is 1.70 eV in the ab plane and 1.43 along c, with a root mean square of 1.61. On their own k-mesh, these sums have 0.91 states per eV and atom at the Fermi level.", "The resistivity times λ is 30.6 × 10⁻¹⁶ Ω m² in the ab plane and 36.2 along c, with a harmonic mean of 32.2."]}, "run_times": {"this_property": ["r²SCAN single point with band energies, 9 runs (16 atoms, 147 k-points): from 10 s (bands at 30 k-points) to 2.6 min (bands at 1,195 k-points) on 16 vCPUs, summing to 5.8 min.", "BoltzTraP2, band interpolation and Boltzmann transport, 5 runs (16 atoms): from 4 s (13 bands, 66 irreducible k-points) to 17 s (14 bands, 1,195 irreducible k-points) on 4 vCPUs (AMD EPYC), summing to 38 s.", "Together these used 95 vCPU-minutes."]}}